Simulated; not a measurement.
{"formula": "BaTe", "space_group": "Fm-3m", "property": "relaxed structure and ground state", "method": {"name": "MS2", "program": "VASP 6.6.1", "in_general": "The crystal is relaxed with density functional theory in VASP, a plane-wave PAW code, using MS2, a meta-GGA functional, with spin. DFT starts from a learned potential's guess (PET-MAD or PET-OMat) where that lies near the starting structure, and from the starting structure too where the guess goes far. A few collinear magnetic orders are tried wherever a moment survives, and the relaxation keeps the starting symmetry unless such an order lowers it. All this is at 0 K, for perfectly ordered crystals, without zero-point energy, spin–orbit coupling, a Hubbard U or long-range dispersion forces. VASP gives the energies, forces and stresses, and our own optimiser moves the atoms and the cell, with the stress corrected for the finite cutoff. In our tests, runs on one structure settled in states up to 0.17 eV per atom apart, and volumes were up to 8% too small.", "caveats": ["Spin–orbit coupling, which is left out, may narrow this gap. In our tests on 257 tellurides, pooled over methods from PBE and r²SCAN to hybrids and G₀W₀, it took 0.2 eV off the gap in the median, and up to 0.6."]}, "structure": {"cell": {"a": 7.034}, "sites": [["Ba", "4a", 0, 0, 0], ["Te", "4b", 0.5, 0.5, 0.5]], "relaxed_in": "MS2", "starting_structure": "a measured one from the Crystallography Open Database", "before_relaxation": {"space_group": "Fm-3m", "cell": {"a": 6.986}, "sites": [["Ba", "4a", 0, 0, 0], ["Te", "4b", 0.5, 0.5, 0.5]]}}, "values": {"volume_Å3_per_atom": 43.5, "density_g_per_cm3": 5.06, "formation_energy_eV_per_atom": -1.924, "band_gap_eV": 1.87, "least_direct_gap_eV": 2.24, "magnetic_order": "none"}, "measured": ["Measured at an unlisted temperature: a = 6.986 Å (Wyckoff, Crystal Structures, volume 1, 1963; COD 9008602). The relaxed volume is 2.1% larger."], "notes_on_the_results": {"notes": ["Relaxed BaTe: space group Fm-3m, 2 atoms in the primitive cell, 43.50 Å³ per atom, 5.06 g/cm³", "Neighbours: Ba has 6 Te at 3.52 Å [BaTe₆ octahedron]. Te has 6 Ba at 3.52 Å.", "Formation energy: −1.924 eV per atom, from bcc Ba (space group Im-3m) and trigonal Te (space group P3_121).", "Magnetism: no moments survive from a start with parallel spins.", "Band gap (MS2): 1.87 eV, indirect, from Γ to X. The least direct gap is 2.24 eV, at X. Spin–orbit coupling, which is left out, may narrow this gap. In our tests on 257 tellurides, pooled over methods from PBE and r²SCAN to hybrids and G₀W₀, it took 0.2 eV off the gap in the median, and up to 0.6."]}, "run_times": {"this_calculation": ["VASP, MS2 single point (2 atoms, 4×4×4 k-mesh, spin-polarised, light settings): 26 s on 4 vCPUs (AMD EPYC).", "The learned potential PET-OMat, finite-difference Hessian to precondition DFT's relaxation, 2 runs (2 atoms): 6 to 12 s each on 4 vCPUs (AMD EPYC).", "VASP, MS2 relaxation, 2 runs (2 atoms, 3 steps): 68 s (4×4×4 k-mesh) and 79 s (6×6×6 k-mesh) on 4 vCPUs (AMD EPYC).", "VASP, MS2 single point with band energies (2 atoms, 5×5×5 k-mesh, bands at 65 k-points): 93 s on 4 vCPUs (AMD EPYC).", "Together these used 19 vCPU-minutes."]}}